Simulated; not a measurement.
{"formula": "MoBr2Cl", "space_group": "Pmmn", "property": "effective masses", "method": {"name": "r²SCAN+U+rVV10 without spin–orbit coupling or phonons, as the bare bands' conductivity masses, averaged over each edge's carriers at 300 K", "program": "The DFT code and BoltzTraP2 26.3.1"}, "notes": ["A carrier's mass is the harmonic mean over directions.", "The distance to the next band is the least at one k-point, among the states within 0.1 eV of the edge.", "The moments are held in their order, which a real crystal may have lost at 300 K. Another order, even of nearly the same energy, can halve or double a heavy mass.", "Values are capped at 50 mₑ. A heavier mass is only rough, and the interpolation's noise can make it far too light.", "These masses can depend strongly on the U, and with the same U two codes differed by a quarter in one of our tests. Real carriers in such a crystal may hop as small polarons, which are left out.", "Coordinates of k are in the reciprocal axes of the conventional cell.", "The remaining notes are on the crystal's structure and ground state.", "r²SCAN+U+rVV10 can choose the wrong magnetic order, or give one to a crystal that really has none."], "caution": "Some of these results are doubtful; see the notes after them.", "values": {"electron_mass_mₑ": 1.7, "electron_masses_by_direction_mₑ": {"along a": 0.93, "along c": 1.4, "along b": "over 50"}, "electron_density_of_states_mass_mₑ": 4.0, "effective_density_of_conduction_states_at_300_K_per_cm3": 2e+20, "conduction_bottom_at": "Γ", "distance_to_the_next_conduction_band_of_its_spin_eV": 0.0, "hole_mass_mₑ": 4.4, "hole_masses_by_direction_mₑ": {"along a": 3.2, "along b": 4.2, "along c": 7.0}, "hole_density_of_states_mass_mₑ": 3.8, "effective_density_of_valence_states_at_300_K_per_cm3": 1.9e+20, "valence_top_at": "zone-boundary point k = (0.5, 0, 0)", "distance_to_the_next_valence_band_of_its_spin_eV": 0.0}, "structure": {"origin_choice": 2, "cell": {"a": 6.347, "b": 11.121, "c": 6.475}, "sites": [["Mo", "4f", -0.0023, 0.25, 0.2422], ["Br", "2a", 0.25, 0.25, 0.9219], ["Br", "2b", 0.25, 0.75, 0.4345], ["Br", "4e", 0.25, 0.0879, 0.398], ["Cl", "4e", 0.25, 0.6, 0.9039]], "relaxed_in": "r²SCAN+U+rVV10 (U = 2.7 eV on Mo)", "starting_structure": "a calculated one, made by putting other elements into a structure from the Materials Project or the Crystallography Open Database and relaxing it with the learned potential PET-OMat"}, "ground_state": {"method": "r²SCAN+U+rVV10", "program": "dft", "energy_above_hull_meV_per_atom": 38, "magnetic_order": "antiferromagnetic"}, "notes_on_the_results": {"notes": ["Electrons, whose edge lies at Γ: 0.93 mₑ along a, 1.39 along c and over 67 along b, with a harmonic mean of 1.66. Their density-of-states mass, with all bands and valleys, is 3.98 mₑ. At the edge's own wavevector, the next band of its spin lies 0.01 eV higher. Among the states within 0.1 eV of the edge, that vertical distance falls to zero.", "HSE06 puts the conduction bottom at zone-boundary point k = (0.5, 0, 0.5), so the electrons' masses may differ from these.", "HSE06 puts the valence top at zone-boundary point k = (0.5, 0, 0.5), so the holes' masses may differ from these.", "The remaining notes are on the crystal's structure and ground state.", "The crystal's relaxation moved far from the starting structure.", "A U works against bonds between atoms of Mo or W, and favours moments in their place. In this crystal, atoms of Mo or W have moments, and their polyhedra share edges or faces. Not all such neighbours really bond. But if these do, their moments, their couplings and the gap may be false, and a form with shorter bonds may be more stable.", "The gap in r²SCAN+U+rVV10 may be too narrow, but a U on Mo or W can also open a gap in a crystal that is really a metal."], "on_the_method": {"known_error": "We have no test on magnets or on bands as narrow as its holes', whose masses depend strongly on the functional and the U, and whose real carriers often hop as small polarons."}}, "run_times": {"this_property": ["r²SCAN+U+rVV10 single point with band energies, 5 runs (16 atoms, 90 k-points, spin-polarised): from 23 s (bands at 42 k-points) to 2.0 min (bands at 264 k-points) on 16 vCPUs (Intel Xeon), summing to 6.3 min.", "BoltzTraP2, band interpolation and Boltzmann transport (16 atoms, 22 bands, 548 irreducible k-points): 10 s on 4 vCPUs (AMD EPYC).", "Together these used 1.7 vCPU-hours."]}}